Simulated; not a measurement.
{"formula": "SrNi4B4", "space_group": "P4_2/n", "property": "electric field gradients and quadrupole couplings", "method": {"name": "r²SCAN", "program": "our DFT code", "known_error": "In our tests on 74 crystals, 83 quadrupole couplings of various elements lay typically 10% from the measured ones, and within 25% four times in five, though small ones can be far off."}, "notes": ["The gradients are for atoms at rest. Vzz is the tensor's principal value of largest size. A coupling is the size of eQVzz/h, for the isotope's tabulated quadrupole moment Q (Stone, IAEA, INDC(NDS)-0833, 2021).", "The gradient at Ni is less sure than the known error says. In our repeats of gradients over 0.3 × 10²¹ V/m² that passed our other checks, our DFT code's and VASP's sizes differed by over a quarter at 17 of 48 sites of Ni and 12 of 44 of Ir, against 4% of all others."], "caution": "Some of these results are doubtful; see the notes after them.", "structure": {"origin_choice": 2, "cell": {"a": 7.261, "c": 3.695}, "sites": [["Sr", "2a", 0.25, 0.25, 0.25], ["Ni", "8g", 0.1093, 0.6466, 0.1562], ["B", "8g", 0.0446, 0.9194, 0.1551]], "relaxed_in": "r²SCAN", "starting_structure": "a calculated one from the Alexandria database"}, "values": {"sites": {"Sr": {"Vzz_1e21_V_per_m2": 10.6, "asymmetry": 0.0, "isotope": "87Sr", "quadrupole_coupling_size_MHz": 78.0, "highest_NQR_line_MHz": 13.0}, "Ni": {"Vzz_1e21_V_per_m2": 1.69, "asymmetry": 0.79, "isotope": "61Ni", "quadrupole_coupling_size_MHz": 6.62, "highest_NQR_line_MHz": 3.64}, "B": {"Vzz_1e21_V_per_m2": 1.33, "asymmetry": 0.28, "Vzz_axis": "at right angles to c", "isotope": "11B", "quadrupole_coupling_size_MHz": 1.3, "highest_NQR_line_MHz": 0.66}}}, "ground_state": {"method": "r²SCAN", "program": "our DFT code", "energy_above_hull_meV_per_atom": 112, "magnetic_order": "none"}, "notes_on_the_results": {"notes": ["By Löwdin's projections, B's p orbital along the axis of Vzz holds 0.79 electrons, and the two across it 0.95 each on average. These counts move charge from anions to cations, so they compare only between sites with like neighbours, and to about 0.03 electron. In our tests an imbalance of under 0.2 electron followed the gradient poorly.", "At Sr and Ni, a coarser mesh of k-points may change the gradient by up to a quarter, or by 0.04 × 10²¹ V/m² where it is small."]}, "run_times": {"this_property": ["Our DFT code, r²SCAN single point with electric field gradients, 2 runs (18 atoms): 11 s (450 k-points) and 22 s (980 k-points) on 16 vCPUs (Intel Xeon).", "Our DFT code, r²SCAN single point (18 atoms, 450 k-points): 16 s on 16 vCPUs (Intel Xeon).", "Together these used 13 vCPU-minutes."]}}